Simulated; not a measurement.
{"formula": "Mn2Al13", "space_group": "P-1", "property": "surface energy and work function", "of": {"face": "(0 1 0)", "termination": "Al, with MnAl2 at 0.95 Å beneath it as cut"}, "method": {"name": "r²SCAN on a slab", "program": "dft", "known_error": "In our r²SCAN tests on four faces of Fe and Ni, work functions were 0.25 to 1.0 eV too low, and Fe's mean surface energy matched measurement; other magnets' are untested."}, "notes": ["The slab was started in the crystal's magnetic order, and no other was tried at the face.", "The surface stress is rough: in our test on one face of a metal, it went from 0.8 to 1.9 N/m with the mesh and the thickness.", "The moments are sizes, for each element's outermost atoms, however deep those lie. Each is within a sphere whose radius is about 0.4 of its atom's shortest bond, so a change in that bond at the face changes the value by that alone.", "The cut breaks 46.5 Al–Al (2.53 to 3.22 Å), 10.9 Mn–Al (2.64 to 2.69 Å) and 2.7 Mn–Mn (2.98 Å) bonds per nm², for the two new faces together.", "The slab is bare and stoichiometric. A learned potential (PET-OMat) chose its cut and starting positions, from which r²SCAN relaxed it. A reconstruction may have been missed, and no other thickness was tried.", "The remaining notes are on the crystal's structure and ground state.", "r²SCAN can give a metal moments that are too large, or that the real one lacks, and can choose the wrong order."], "structure": {"cell": {"a": 4.904, "b": 6.895, "c": 7.454, "alpha": 73.02, "beta": 88.75, "gamma": 76.1}, "sites": [["Mn", "2i", 0.1771, 0.3201, 0.9459], ["Al", "1a", 0, 0, 0], ["Al", "2i", 0.0292, 0.7169, 0.3533], ["Al", "2i", 0.1651, 0.3323, 0.2803], ["Al", "2i", 0.2807, 0.9121, 0.5468], ["Al", "2i", 0.3167, 0.6705, 0.9355], ["Al", "2i", 0.4018, 0.4756, 0.6631], ["Al", "2i", 0.4822, 0.9668, 0.1871]], "relaxed_in": "r²SCAN", "starting_structure": "a calculated one from the Alexandria database", "slab": {"atoms": 60, "thickness_A": 12.8, "surface_cell": {"a": 8.83, "b": 9.01, "gamma": 66.7}}}, "values": {"surface_energy_J_per_m2": 1.26, "work_function_eV": 4.19, "tensile_surface_stress_averaged_over_directions_N_per_m": 1.0, "outer_atoms_move_out_from_slab_middle_A": {"Al": -0.39}, "moment_within_spheres_of_topmost_atoms_μB": {"Mn": 2.91}, "their_moment_within_spheres_in_the_crystal_μB": {"Mn": 2.23}}, "ground_state": {"method": "r²SCAN", "program": "dft", "energy_above_hull_meV_per_atom": 62, "magnetic_order": "antiferromagnetic"}, "run_times": {"this_property": ["The learned potential PET-OMat, first guess at the structure, which DFT may not use (30 atoms): 14 s on 4 vCPUs (AMD EPYC).", "The learned potential PET-OMat, screening and relaxations of candidate slabs, 5 runs: from 77 s (at most 96 atoms, 1 face) to 7.9 min (at most 200 atoms, 4 faces) on 16 vCPUs (AMD EPYC), summing to 19 min.", "r²SCAN relaxation in a fixed cell (60 atoms, 24 k-points, spin-polarised, cell with vacuum, 7 steps): 75 s on 16 vCPUs (AMD EPYC).", "r²SCAN single point, 4 runs (spin-polarised): from 67 s (30 atoms, 462 k-points) to 2.2 min (60 atoms, 48 k-points, cell with vacuum) on 16 vCPUs, summing to 6.9 min.", "r²SCAN relaxation in a fixed cell, 2 runs (60 atoms, spin-polarised, cell with vacuum): 84 s (20 k-points, 6 steps) and 86 s (16 k-points, 7 steps) on 16 vCPUs (AMD EPYC).", "r²SCAN single point, 2 runs (60 atoms, spin-polarised, cell with vacuum): 60 s (36 k-points) and 77 s (42 k-points) on 16 vCPUs (AMD EPYC).", "Together these used 8.7 vCPU-hours.", "These runs were for 3 cuts of its faces together."]}}